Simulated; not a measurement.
{"formula": "ZrCo2GaAl4", "space_group": "I4/mmm", "property": "magnetic ground state among collinear orders", "method": {"name": "r²SCAN", "program": "dft", "known_error": "On metals of V to Ni other than oxides and halides in our tests, it told rightly whether a magnet has a net moment or is an antiferromagnet in 82 of 96, made strong magnets' net moments 14% too large on average, and gave moments to 13 of 22 that have no magnetic order. Its competing phases and elements may have used one too. Put on one zero, their energies agreed within 0.13 meV per atom in nine of ten, but about one magnetic run in fifty ended in another state."}, "notes": ["The moments are spins alone, and a site's is that within a sphere whose radius is about 0.4 of its atom's shortest bond.", "The polarisation is averaged over about 0.1 eV.", "Moments that are too large can reverse the polarisation's sign, as they do in iron.", "r²SCAN puts the magnetic metals Cr, Fe and Co too low in energy beside many of their compounds, so one that has been made can seem unstable, most of all where that element is among its competing phases.", "In our tests r²SCAN made most magnetic metals' net moments too large, a few by over half. A weak moment can be several times too large, and even a large one may not be real."], "caution": "Some of these results are doubtful; see the notes after them.", "values": {"magnetic_order": "ferromagnetic", "kind_of_order_is_decided_in_this_method": false, "net_moment_μB_per_formula_unit": 0.44, "magnetisation_T": 0.045, "site_moments_μB": {"Co": 0.26}, "spin_polarisation_at_fermi_level_percent": 19, "list_of_orders": [{"order": "parallel spins", "energy_meV_per_magnetic_atom": 0}, {"order": "spins opposed in none of the Co–Co pairs at 2.80 Å and all at 7.09 Å (0.2 μB on Co)", "energy_meV_per_magnetic_atom": 4.7}, {"order": "spins opposed in half of the Co–Co pairs at 2.80 Å and none at 7.09 Å", "energy_meV_per_magnetic_atom": 5.9}, {"order": "spins opposed in half of the Co–Co pairs at 2.80 Å and all at 7.09 Å", "energy_meV_per_magnetic_atom": 6.1}]}, "structure": {"cell": {"a": 3.942, "c": 14.732}, "sites": [["Zr", "2a", 0, 0, 0], ["Co", "4e", 0, 0, 0.2407], ["Ga", "2b", 0, 0, 0.5], ["Al", "8g", 0, 0.5, 0.1515]], "relaxed_in": "r²SCAN", "starting_structure": "a calculated one, made by putting other elements into a structure from the Materials Project or the Crystallography Open Database and relaxing it with the learned potential PET-OMat"}, "ground_state": {"method": "r²SCAN", "program": "dft", "energy_above_hull_meV_per_atom": 8}, "notes_on_the_results": {"notes": ["By their coarse meshes of k-points, the list's energies can be several meV off.", "The magnetic order is undecided, since the lowest states are too close to rank with confidence. One of them has opposed spins and no net moment, and the values are for another. DFT often gives a metal weak moments that the real one lacks, so this one's may not be real.", "This is the lowest state found from nine collinear starts. The list's distances and energies, per Co, are from rougher runs with fewer k-points, on the structure relaxed from parallel spins. With the two compared states relaxed and with the full k-points, the best other state lies 3.9 meV per Co higher. The list leaves out the state without moments, which lies at +8.5."]}}